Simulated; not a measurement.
{"material": "amorphous SiO₂/largely crystalline HfO₂ with an oxide layer of 50% Yb and 50% Zr, at 3.6×10¹⁴ cations/cm²", "family": "thinner and thicker dipole layers between amorphous silica and largely crystalline hafnia", "design": {"dopant": "Zr", "codopant": "Yb", "share": 50, "cations": 4}, "added_cations_1e14_per_cm2": {"Yb": 1.81, "Zr": 1.81}, "method": "Learned potentials made this structure. NEP89 quenched the two films, and PET-MAD relaxed them, and then, with every mass set to 25 u, melted the middle of the stack at 5000 K, held it at 3200 K for 4.5 ps, cooled it to 1400 K in 9 ps and then to 100 K, and relaxed it. r²SCAN in VASP at 420 eV (PAW, Γ point, dipole correction) then relaxed it for up to 12 steps, towards 0.12 eV/Å. Atoms tagged 0 stayed where the potentials put them, and those tagged 2 moved as one body. A threshold shift is the vacuum step of a blank, which is the same stack with a layer of HfO₂, less this stack's. The learned potential is poor for open 4f shells, so it melted Lu in place of Yb, and only the DFT relaxation tells the two apart. There Yb is trivalent, with its 4f electrons held in the core, so their levels are left out of the gap. Our DFT code has no PAW file of Eu, Gd or Yb with 4f in the core, so VASP calculated these cells. The undoped ones are our DFT code's. The blank's layer has as many cations as this one. What HSE06 adds to the blank is taken from a blank with eight. No cell was tested for whether bonds still join the silica to the hafnia.", "check_against_measurements": "At this dose the method failed its check. With La, Al and Y, mean shifts from the blank were 0.165 V off, where predicting no shift gives 0.166, though the three came out in the measured order. From the stack with no layer, which wasn't the check's zero, they were 0.05 V off. The measured values were interpolated or scaled from other doses, and the other elements and quantities are unchecked at this one. No measured shift was compared for Yb. No measured shift was compared for Zr.", "limits": "There is no silicon channel, gate metal or fixed charge, and the layer was put at the interface by hand. The potentials have no explicit long-range electrostatics. PET-MAD's energies favour large dipoles more than r²SCAN's do, so it probably exaggerates differences between layers. The slab's free faces can set its gap. The melt's height is fixed by an assumed volume for each oxide, which the added thickness mostly repeats.", "note": "This is one small glass. Its step scatters from glass to glass by 0.6 to 1.2 V, depending on the layer, so only the mean of many is a prediction. A state's shares are of its weight inside VASP's PAW spheres, and another division would give other shares.", "zero_of_the_shifts": "The blank only adds HfO₂ to HfO₂, which should shift nothing, yet its vacuum step lies 0.21 ± 0.05 V from that of the stack with no layer, for an unknown cause. So the zero of these shifts is unsure by about that much, and those from the blank were mostly more negative than the measured ones. This layer's mean shift is negative from the blank and positive from the stack with no layer, so the calculation doesn't show which way it moves a threshold.", "threshold_shift_of_all_cells_V": {"mean": -0.121, "standard_error": 0.069, "cells": 128, "mean_from_the_stack_with_no_layer": 0.092}, "r2SCAN": {"vacuum_step_hafnia_less_silica_eV": -0.854, "slab_gap_eV": 4.468, "highest_filled_state_shares": {"O": 0.94, "Si": 0.0, "Hf": 0.06, "Yb": 0.0, "Zr": 0.0}, "lowest_empty_state_shares": {"O": 0.14, "Si": 0.0, "Hf": 0.84, "Yb": 0.01, "Zr": 0.01}, "threshold_shift_V": -0.133, "largest_force_left_eV_per_angstrom": 0.752, "dopants": {"Yb": {"effective_coordination_number": 4.92, "oxygen_bond_angstrom": 2.181, "share_of_its_oxygens_on_Si": 0.5, "share_of_its_oxygens_on_Hf": 0.6}, "Zr": {"effective_coordination_number": 5.52, "oxygen_bond_angstrom": 2.112, "share_of_its_oxygens_on_Si": 0.17, "share_of_its_oxygens_on_Hf": 0.75}}, "Si_O_Si_bridges": 42, "oxygens_on_one_Si": 12, "O_O_bonds": 0}, "structure_from_the_learned_potentials": {"cell_angstrom": [10.5, 10.5, 28.0], "elements": "O O Si O O O O O O Si Si O Si Si Si O O O Si O O O Si O O O Si Si O O Si O O O Si O Si O O Si O O O O O Si O Si O Si Si O O Si Si Si O O O O O Si O O O O Si Si O O O O Hf Hf O Hf O O Hf O Hf O O Hf Hf O Hf O Hf O O O O O O Hf O O O O O Hf O Hf O O Hf Hf O O Hf O O O O O O O O O Hf O O O O Hf O O Hf Hf Hf O O Hf O Hf Hf O O O O O Hf O O O Yb Zr O O O O Zr O Yb", "tags": "10000100011111010100010000011110100100011101110110011100100100010010101011121212111122212122221111112211112121212221212212112212111122222222112211111111111", "positions_angstrom": [[5.517, 4.522, 10.472], [2.27, 1.735, 8.66], [4.449, 5.534, 6.463], [8.019, 7.15, 5.47], [8.524, 3.012, 6.695], [0.198, 4.635, 10.82], [5.318, 6.712, 5.722], [0.569, 9.319, 8.91], [6.514, 10.289, 7.96], [2.98, 0.77, 9.832], [2.773, 6.527, 11.774], [5.726, 8.53, 9.845], [8.379, 10.477, 14.913], [0.848, 0.356, 12.166], [6.81, 8.898, 8.778], [8.575, 1.181, 13.761], [5.598, 1.404, 6.098], [8.323, 9.044, 9.406], [6.651, 0.181, 6.362], [6.735, 7.722, 7.668], [9.37, 0.597, 8.114], [4.81, 1.175, 13.09], [8.494, 4.187, 7.807], [1.124, 5.967, 8.586], [9.398, 8.479, 7.161], [2.342, 7.92, 7.439], [1.857, 1.486, 7.073], [9.314, 3.878, 10.475], [4.474, 0.948, 10.513], [3.392, 4.008, 14.897], [8.562, 1.21, 12.119], [7.057, 4.287, 8.508], [3.064, 1.513, 15.471], [2.818, 5.676, 6.369], [5.484, 4.293, 8.852], [9.652, 9.468, 14.834], [4.62, 2.615, 6.595], [8.17, 0.663, 5.926], [8.886, 5.684, 7.391], [5.432, 8.023, 11.33], [1.847, 0.787, 10.978], [6.379, 6.76, 11.723], [1.88, 10.378, 6.841], [3.915, 7.526, 11.331], [9.056, 2.621, 11.449], [1.251, 5.652, 10.168], [4.791, 5.529, 8.058], [2.586, 3.03, 15.935], [5.515, 9.403, 12.167], [1.972, 9.331, 8.074], [1.638, 6.504, 7.119], [8.126, 4.932, 10.874], [9.782, 0.202, 11.666], [6.633, 5.133, 11.533], [9.27, 1.555, 6.791], [6.573, 7.714, 6.048], [1.228, 7.012, 11.164], [0.367, 1.914, 6.514], [4.869, 4.063, 5.863], [7.05, 0.92, 11.543], [4.868, 2.918, 8.197], [9.285, 6.987, 6.509], [3.149, 9.836, 9.066], [6.554, 4.448, 13.002], [9.59, 3.572, 8.835], [6.321, 9.27, 5.576], [5.455, 0.522, 11.782], [9.541, 9.507, 8.417], [1.011, 1.292, 13.471], [3.066, 2.214, 6.276], [2.739, 5.233, 10.741], [0.346, 6.641, 6.118], [4.78, 4.783, 18.324], [8.55, 4.615, 18.41], [10.283, 8.775, 18.108], [3.16, 0.92, 20.992], [6.815, 0.68, 18.777], [8.41, 10.012, 20.514], [4.906, 9.867, 18.33], [6.659, 7.606, 22.527], [1.701, 10.453, 14.821], [6.213, 2.269, 15.051], [8.672, 5.951, 16.858], [6.716, 2.142, 17.159], [10.16, 6.167, 21.004], [3.156, 4.793, 22.477], [8.413, 3.503, 22.1], [1.408, 6.415, 16.89], [4.911, 8.754, 22.098], [8.501, 3.3, 16.542], [1.411, 7.284, 20.711], [4.908, 2.038, 20.707], [4.91, 7.286, 20.709], [3.158, 10.044, 22.46], [5.341, 3.636, 16.806], [8.332, 9.726, 18.345], [6.845, 10.003, 14.749], [10.087, 0.784, 18.802], [3.124, 5.796, 18.985], [9.761, 6.517, 14.526], [10.158, 7.606, 22.526], [3.16, 6.167, 21.004], [3.166, 0.557, 18.907], [1.377, 5.008, 18.329], [2.908, 8.743, 17.92], [6.924, 3.396, 18.692], [6.659, 6.17, 21.001], [5.037, 0.366, 14.917], [10.164, 2.353, 22.52], [8.454, 0.681, 16.515], [8.41, 8.757, 22.099], [0.949, 0.45, 16.656], [8.415, 4.762, 20.521], [1.414, 2.037, 20.702], [1.405, 10.009, 20.513], [6.562, 5.93, 18.669], [6.662, 10.049, 22.47], [1.333, 8.353, 15.366], [4.915, 10.01, 20.514], [10.165, 4.796, 22.478], [1.404, 10.055, 18.434], [3.16, 2.35, 22.527], [5.193, 0.752, 16.923], [10.135, 5.949, 18.958], [4.906, 4.76, 20.521], [4.909, 3.503, 22.102], [6.557, 5.698, 15.37], [6.66, 4.796, 22.472], [10.144, 2.044, 17.048], [3.17, 7.701, 16.285], [6.53, 7.172, 17.022], [10.324, 3.502, 18.394], [8.408, 7.286, 20.71], [10.162, 0.918, 20.994], [6.66, 2.356, 22.523], [1.41, 8.753, 22.098], [6.66, 0.92, 20.995], [3.162, 7.604, 22.53], [10.159, 10.047, 22.469], [8.411, 2.037, 20.707], [6.608, 8.643, 18.668], [2.828, 3.649, 17.489], [1.413, 3.502, 22.1], [1.41, 4.758, 20.519], [8.146, 8.421, 16.732], [0.936, 3.073, 15.899], [0.687, 7.569, 13.381], [5.364, 4.055, 14.771], [2.526, 6.5, 13.345], [1.369, 9.464, 12.843], [4.503, 6.205, 16.876], [3.502, 9.48, 14.932], [10.057, 7.604, 16.374], [5.109, 8.586, 16.646], [8.459, 4.955, 14.992]]}, "structure_after_r2SCAN": {"cell_angstrom": [10.5, 10.5, 28.0], "elements": "O O Si O O O O O O Si Si O Si Si Si O O O Si O O O Si O O O Si Si O O Si O O O Si O Si O O Si O O O O O Si O Si O Si Si O O Si Si Si O O O O O Si O O O O Si Si O O O O Hf Hf O Hf O O Hf O Hf O O Hf Hf O Hf O Hf O O O O O O Hf O O O O O Hf O Hf O O Hf Hf O O Hf O O O O O O O O O Hf O O O O Hf O O Hf Hf Hf O O Hf O Hf Hf O O O O O Hf O O O Yb Zr O O O O Zr O Yb", "tags": "10000100011111010100010000011110100100011101110110011100100100010010101011121212111122212122221111112211112121212221212212112212111122222222112211111111111", "positions_angstrom": [[5.519, 4.539, 10.46], [2.27, 1.735, 8.66], [4.449, 5.534, 6.463], [8.019, 7.15, 5.47], [8.524, 3.012, 6.695], [0.21, 4.739, 10.789], [5.318, 6.712, 5.722], [0.569, 9.319, 8.91], [6.514, 10.289, 7.96], [3.022, 0.796, 9.79], [2.604, 6.82, 11.938], [5.668, 8.459, 9.775], [8.255, 10.478, 14.62], [0.786, 0.511, 11.991], [6.81, 8.898, 8.778], [8.469, 1.268, 13.579], [5.598, 1.404, 6.098], [8.32, 9.033, 9.405], [6.651, 0.181, 6.362], [6.735, 7.722, 7.668], [9.37, 0.597, 8.114], [4.768, 1.262, 12.919], [8.494, 4.187, 7.807], [1.124, 5.967, 8.586], [9.398, 8.479, 7.161], [2.342, 7.92, 7.439], [1.857, 1.486, 7.073], [9.316, 4.02, 10.438], [4.536, 1.005, 10.357], [3.198, 4.065, 14.564], [8.529, 1.355, 11.958], [7.057, 4.287, 8.508], [2.919, 1.577, 15.212], [2.818, 5.676, 6.369], [5.484, 4.293, 8.852], [9.411, 9.426, 14.297], [4.62, 2.615, 6.595], [8.17, 0.663, 5.926], [8.886, 5.684, 7.391], [5.381, 8.102, 11.311], [1.923, 0.95, 10.948], [6.288, 6.805, 11.707], [1.88, 10.378, 6.841], [3.826, 7.756, 11.544], [9.003, 2.842, 11.476], [1.269, 5.783, 10.203], [4.791, 5.529, 8.058], [2.381, 3.097, 15.605], [5.631, 9.529, 12.031], [1.972, 9.331, 8.074], [1.638, 6.504, 7.119], [8.142, 5.13, 10.764], [9.755, 0.417, 11.382], [6.648, 5.211, 11.461], [9.27, 1.555, 6.791], [6.573, 7.714, 6.048], [1.104, 7.181, 11.15], [0.367, 1.914, 6.514], [4.869, 4.063, 5.863], [7.045, 1.081, 11.332], [4.868, 2.918, 8.197], [9.285, 6.987, 6.509], [3.149, 9.836, 9.066], [6.659, 4.467, 12.897], [9.59, 3.572, 8.835], [6.321, 9.27, 5.576], [5.491, 0.634, 11.642], [9.541, 9.507, 8.417], [0.838, 1.42, 13.323], [3.066, 2.214, 6.276], [2.723, 5.481, 10.93], [0.346, 6.641, 6.118], [4.668, 4.92, 18.006], [8.372, 4.64, 18.111], [10.1, 8.858, 17.908], [3.004, 1.038, 20.645], [6.823, 0.89, 18.473], [8.254, 10.13, 20.166], [4.591, 9.843, 17.985], [6.503, 7.725, 22.179], [1.584, 10.557, 14.596], [6.089, 2.295, 14.846], [8.4, 5.934, 16.598], [6.503, 2.23, 16.909], [10.004, 6.286, 20.656], [3.0, 4.912, 22.13], [8.257, 3.621, 21.752], [1.32, 6.41, 16.584], [4.755, 8.873, 21.75], [8.293, 3.299, 16.331], [1.255, 7.402, 20.364], [4.753, 2.157, 20.359], [4.754, 7.404, 20.361], [3.002, 10.162, 22.113], [5.053, 3.638, 16.532], [8.145, 9.828, 18.019], [6.706, 10.052, 14.51], [9.969, 0.894, 18.499], [2.982, 5.859, 18.67], [9.572, 6.505, 14.438], [10.002, 7.724, 22.179], [3.004, 6.285, 20.656], [2.984, 0.608, 18.58], [1.275, 5.021, 18.033], [2.737, 8.814, 17.513], [6.654, 3.603, 18.368], [6.503, 6.288, 20.653], [4.917, 0.33, 14.708], [10.008, 2.472, 22.173], [8.382, 0.652, 16.202], [8.254, 8.876, 21.751], [0.776, 0.535, 16.379], [8.259, 4.88, 20.173], [1.258, 2.156, 20.354], [1.25, 10.128, 20.166], [6.364, 6.118, 18.365], [6.506, 10.168, 22.122], [1.065, 8.5, 15.259], [4.759, 10.129, 20.167], [10.009, 4.914, 22.13], [1.23, 10.096, 18.101], [3.004, 2.468, 22.179], [5.047, 0.762, 16.691], [9.996, 6.099, 18.525], [4.75, 4.878, 20.174], [4.753, 3.621, 21.754], [6.352, 5.72, 15.134], [6.504, 4.915, 22.124], [9.975, 2.093, 16.767], [2.974, 7.721, 15.812], [6.358, 7.273, 16.668], [10.159, 3.599, 18.085], [8.253, 7.405, 20.362], [10.006, 1.037, 20.646], [6.504, 2.474, 22.175], [1.254, 8.872, 21.75], [6.504, 1.039, 20.647], [3.006, 7.722, 22.182], [10.003, 10.166, 22.121], [8.255, 2.156, 20.359], [6.366, 8.828, 18.281], [2.588, 3.695, 17.162], [1.257, 3.62, 21.752], [1.254, 4.876, 20.171], [8.028, 8.43, 16.483], [0.728, 3.116, 15.565], [0.191, 7.9, 13.312], [5.187, 4.054, 14.541], [2.25, 6.861, 13.501], [1.282, 9.606, 12.639], [4.319, 6.297, 16.562], [3.326, 9.539, 14.584], [9.928, 7.425, 16.425], [4.915, 8.654, 16.206], [8.264, 4.932, 14.711]]}, "run_times": ["melt and quench of 2 cells with the learned potential PET-MAD, 64 runs (155 atoms): 2,494 to 3,785 s each on 4 vCPUs (AMD EPYC, Intel Xeon).", "r²SCAN relaxation in VASP, 128 runs (155 atoms): 905 to 5,719 s each on 16 vCPUs (AMD EPYC, Intel Xeon).", "HSE06 single point in VASP, 4 runs (155 atoms): 1,157 to 1,692 s each on 16 vCPUs (AMD EPYC, Intel Xeon)."]}